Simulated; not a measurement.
{"formula": "Y2SiO5", "space_group": "C2/c", "property": "infrared spectrum", "method": {"name": "r²SCAN, from the harmonic vibrations at Γ and the Born charges", "program": "dft", "known_error": "In our tests of r²SCAN on 200 measured infrared and Raman lines of 41 crystals, half of the frequencies were within 1.6% and nine in ten within 7%, soft ones worst, but no intensity was compared with a measurement."}, "notes": ["By symmetry, the optical modes are 24Ag + 24Bg, seen in Raman spectra alone; and 23Au + 22Bu, seen in infrared spectra alone.", "The lines are at their harmonic, transverse frequencies. Stability away from Γ wasn't calculated. Only some are described one by one, mostly the strongest. Intensities are areas, averaged over directions and for a mole of the formula as it's written. A relative one has the largest as 100, and is null where symmetry forbids the line. Brackets give the direction of the field that is absorbed. Only the main shares of the kinetic energy are given. A line with no motion named may still stretch bonds.", "The remaining notes are on the crystal's structure and ground state.", "The gap in r²SCAN is typically 20 to 30% too narrow, by our tests."], "values": {"infrared_active_lines": 45, "strongest_line_cm-1": 969, "its_intensity_km_per_mol": 878, "total_intensity_km_per_mol": 6473, "highest_polar_longitudinal_frequency_cm-1": 1050, "lines": [{"frequency_cm-1": 59, "symmetry": "Bu (⊥ b)", "relative_intensity": 0, "raman_active": false, "kinetic_energy": "Y 62%, O 34%"}, {"frequency_cm-1": 306, "symmetry": "Bu (⊥ b)", "relative_intensity": 47, "raman_active": false, "kinetic_energy": "O 86%", "motion": "stretches Y–O"}, {"frequency_cm-1": 345, "symmetry": "Au (∥ b)", "relative_intensity": 37, "raman_active": false, "kinetic_energy": "O 94%", "motion": "stretches Y–O"}, {"frequency_cm-1": 512, "symmetry": "Bu (⊥ b)", "relative_intensity": 41, "raman_active": false, "kinetic_energy": "O 74%, Si 25%", "motion": "bends SiO₄ groups"}, {"frequency_cm-1": 871, "symmetry": "Bu (⊥ b)", "relative_intensity": 44, "raman_active": false, "kinetic_energy": "O 63%, Si 37%", "motion": "stretches Si–O antisymmetrically"}, {"frequency_cm-1": 887, "symmetry": "Au (∥ b)", "relative_intensity": 44, "raman_active": false, "kinetic_energy": "O 63%, Si 37%", "motion": "stretches Si–O antisymmetrically"}, {"frequency_cm-1": 904, "symmetry": "Bu (⊥ b)", "relative_intensity": 52, "raman_active": false, "kinetic_energy": "O 57%, Si 43%", "motion": "stretches Si–O antisymmetrically"}, {"frequency_cm-1": 915, "symmetry": "Au (∥ b)", "relative_intensity": 47, "raman_active": false, "kinetic_energy": "O 56%, Si 43%", "motion": "stretches Si–O antisymmetrically"}, {"frequency_cm-1": 969, "symmetry": "Bu (⊥ b)", "relative_intensity": 100, "raman_active": false, "kinetic_energy": "O 59%, Si 41%", "motion": "stretches Si–O antisymmetrically"}, {"frequency_cm-1": 994, "symmetry": "Bg", "relative_intensity": null, "raman_active": true, "kinetic_energy": "O 59%, Si 40%", "motion": "stretches Si–O antisymmetrically"}], "all_absorbing_lines_cm-1": [59, 109, 112, 115, 143, 151, 167, 186, 197, 210, 214, 222, 223, 230, 248, 262, 267, 291, 305, 306, 308, 338, 345, 374, 379, 409, 419, 436, 458, 503, 507, 512, 536, 537, 559, 564, 591, 870, 871, 880, 887, 904, 915, 960, 969], "their_relative_intensities": [1, 1, 0, 0, 3, 0, 2, 15, 5, 0, 33, 7, 14, 17, 20, 9, 2, 1, 11, 47, 33, 8, 37, 26, 0, 6, 0, 11, 12, 18, 2, 41, 15, 1, 9, 24, 14, 1, 44, 1, 44, 52, 47, 2, 100]}, "structure": {"cell": {"a": 14.434, "b": 6.736, "c": 10.424, "beta": 122.21}, "sites": [["Y", "8f", 0.0366, 0.2446, 0.4652], ["Y", "8f", 0.1415, 0.1237, 0.8351], ["Si", "8f", 0.1814, 0.4094, 0.3076], ["O", "8f", 0.0179, 0.0955, 0.8976], ["O", "8f", 0.0896, 0.4984, 0.1419], ["O", "8f", 0.1191, 0.2131, 0.3203], ["O", "8f", 0.2037, 0.1465, 0.6752], ["O", "8f", 0.2005, 0.4322, 0.9375]], "relaxed_in": "r²SCAN", "starting_structure": "a measured one from the Crystallography Open Database"}, "ground_state": {"method": "r²SCAN", "program": "dft", "energy_above_hull_meV_per_atom": 0, "magnetic_order": "none"}, "notes_on_the_results": {"notes": ["The Born charges, as means over directions and each element's atoms, are 3.72 for Y, 3.23 for Si and −2.13 for O."]}, "run_times": {"this_property": ["r²SCAN DFPT Γ-point phonons, permittivity and Born charges with their ground state (32 atoms, 30 k-points): 33 min on 16 vCPUs (Intel Xeon)."]}}